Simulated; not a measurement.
{"formula": "BaTiO3", "space_group": "Pm-3m", "property": "the elastic constants, and the bulk, shear and Young's moduli", "method": {"name": "small strains, starting from the crystal as relaxed in PBE+D3", "program": "our DFT code", "run_in": "PBE+D3", "as_run": ["Our DFT code strained the relaxed crystal, in PBE+D3."], "in_general": "The cell is strained slightly along each independent direction, its atoms are relaxed, and the elastic constants are read from the stresses, in the ground state's own method and magnetic order. The moduli are Hill's means for a dense polycrystal at 0 K. They say how a perfect crystal gives at first, and nothing of when it yields or breaks. Our DFT code, VASP or ABINIT gives the forces and stresses, and our own scripts fit the constants to them. Outside our DFT code they also relax the atoms, and they correct VASP's stress for its cutoff."}, "notes": ["Our DFT code strained the relaxed crystal, in PBE+D3."], "structure": {"cell": {"a": 3.992}, "sites": [["Ba", "1a", 0, 0, 0], ["Ti", "1b", 0.5, 0.5, 0.5], ["O", "3c", 0, 0.5, 0.5]], "relaxed_in": "PBE+D3", "starting_structure": "a calculated one from the Materials Project"}, "values": {"bulk_modulus_in_GPa": 171, "shear_modulus_in_GPa": 113, "Young's_modulus_in_GPa": 277}, "notes_on_the_results": {"notes": ["Elastic constants in GPa (atoms relaxed under strains of about 1%): C₁₁ = 302, C₁₂ = 105, C₄₄ = 123.", "A polycrystal, by Hill's mean: bulk modulus 171 GPa, shear modulus 113 GPa, Young's modulus 277 GPa, Poisson's ratio 0.23."]}, "run_times": {"this_calculation": ["Our DFT code, PBE+D3 relaxation in a fixed cell for the elastic constants, 2 runs (5 atoms, 250 k-points, 1 step): 2 to 4 s each on 4 vCPUs (AMD EPYC)."]}}